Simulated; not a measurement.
{"formula": "Ag5(PO4)Se", "space_group": "P4/nmm", "property": "orbital make-up of the electronic states", "method": {"name": "r²SCAN, with Löwdin's projections of the states", "program": "our DFT code", "known_error": "In our tests on 61 crystals, our DFT code and VASP agreed within 0.05 eV on a centre and 1 point on a share nine times in ten, but another choice of orbitals often changes a share by 10 to 60% of itself, and typically moves a centre by 0.1 eV, or by 0.3 for an early metal's d and 0.7 for a metal's p."}, "notes": ["Our DFT code projects the states on free atoms' orbitals, made orthogonal by Löwdin's method, and our own script averages over energy, so counts and shares are approximate.", "A shell's centre is the mean energy of the middle 80% of its filled states, over all its element's atoms, and its marks are the means around their 10% and 90% points. Its count includes its share of the bonds, so a formally empty shell has one too.", "What a shell has below the lowest energy that is counted, as in the 2s bands of N, O and F, is left out, so its count can be short.", "Energies are from the valence-band top, and states are counted down to −12 eV. A shell may have gaps between its marks, so its centre is a mean and needn't be a level. Weight in a distant band can pull a mark far out, and the centre too.", "The shares of the highest filled and the lowest empty state are means over any states that are degenerate with them. Those within 0.3 eV can differ, since a flatter band nearby can outweigh that state.", "These states are calculated without spin–orbit coupling, which would split Se 4p.", "The remaining notes are on the crystal's structure and ground state.", "r²SCAN puts Cu's and Ag's filled d levels too high, so such a compound's gap is typically 0.8 to 1.5 eV too narrow, and can close."], "caution": "Some of these results are doubtful; see the notes after them.", "structure": {"origin_choice": 2, "cell": {"a": 6.872, "c": 7.29}, "sites": [["Ag", "2c", 0.25, 0.25, 0.0308], ["Ag", "8j", 0.032, 0.032, 0.3053], ["P", "2a", 0.75, 0.25, 0], ["O", "8i", 0.25, 0.5656, 0.8775], ["Se", "2c", 0.25, 0.25, 0.5082]], "relaxed_in": "r²SCAN", "starting_structure": "a calculated one from the Materials Project"}, "values": {"filled_shells": {"Ag 4d": {"electrons_per_atom": 9.8, "centre_eV": -3.19, "lower_mark_eV": -4.7, "upper_mark_eV": -1.6}, "P 3p": {"electrons_per_atom": 1.1, "centre_eV": -6.48, "lower_mark_eV": -7.1, "upper_mark_eV": -3.2}, "O 2p": {"electrons_per_atom": 5.1, "centre_eV": -4.25, "lower_mark_eV": -7.3, "upper_mark_eV": -1.3}, "Se 4p": {"electrons_per_atom": 4.7, "centre_eV": -3.27, "lower_mark_eV": -5.4, "upper_mark_eV": -0.7}}, "shares_within_0.3_eV_of_the_valence_band_top_percent": {"Ag 4d": 41, "Se 4p": 39, "O 2p": 15, "the rest": 5}, "shares_within_0.3_eV_of_the_conduction_band_bottom_percent": {"Se 4p": 20, "Ag 4d": 16, "O 2p": 3, "the rest": 62}, "shares_of_the_highest_filled_state_percent": {"Se 4p": 41, "Ag 4d": 41, "O 2p": 14, "the rest": 4}, "shares_of_the_lowest_empty_state_percent": {"Se 4p": 17, "Ag 4d": 16, "the rest": 67}}, "ground_state": {"method": "r²SCAN", "program": "our DFT code", "energy_above_hull_meV_per_atom": 0, "magnetic_order": "none"}, "notes_on_the_results": {"notes": ["The rest of the states lies in shells that aren't named, such as most elements' outer s, or in no orbital, as between the atoms. At the conduction-band bottom it is so large that the named shells are a poor description. Most metals' empty p shells aren't projected on, so their neighbours' counts and shares take in part of that weight."]}, "run_times": {"this_property": ["Our DFT code, r²SCAN single point with density of states (22 atoms, 100 k-points, 8×8×8 k-mesh for the density of states): 36 s on 16 vCPUs (AMD EPYC)."]}}